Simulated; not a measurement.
{"fragment": "CH2CCCHCHCHCC", "formula": "C8H5", "face": "IrAl(110)", "about": "Part of a network of reactions for the thermal atomic layer deposition of IrAl on itself. The slab was cut from the crystal at rev-vdW-DF2's lattice (a = 3.006 Å), and is 6.5 Å thick, with its lowest 50% of atoms held and Al and Ir outermost. In rev-vdW-DF2 it had the lowest surface energy, by only 1 to 3%, of 8 endings of 5 low-index faces that aren't polar, each in its smallest cell, at chemical potentials midway between those of the film's equilibria with its two neighbouring solids. In rev-vdW-DF2's tests of this slab with Cl, CO and an adatom, a finer k-mesh than the energies' moved an energy of adsorption by up to 0.04 eV (2.2%), a wider cell (where the site was the same) by 0.02 eV (1.0%), and more held layers by 0.08 eV (4.1%), where the percentages are of those energies' mean size.", "method": "Plane-wave PAW DFT. rev-vdW-DF2 made the structures and vibrations, from starts that learned potentials proposed, and r²SCAN+rVV10, optB88-vdW and RPBE are single points on those structures. optB88-vdW is close kin to rev-vdW-DF2, so their agreement shows little, and RPBE has no dispersion, so it binds large fragments too weakly. A star marks what is adsorbed. Each fragment is alone in its cell on a clean face, where a film that grows is crowded and rough. Energies are electronic, with no zero-point energy unless they say so. The slab is Al32Ir32, with its lowest 32 atoms held, in a cell of 1.02 nm² by 22.5 Å, with a dipole correction. Its k-mesh is 2×2 shifted for structures and 3×3 for energies, which are extrapolated from a Gaussian smearing of 0.2 eV. Each energy had a search for lower electronic states. rev-vdW-DF2's also tested for a magnet, and the other methods have spin only where it found one. Free molecules and solids were relaxed in rev-vdW-DF2 too, in cells and meshes of their own, and each method has one cutoff for them and the slab. Atoms count as bonded within 1.22 times the sum of their covalent radii plus 0.1 Å, and hollows of different stacking aren't told apart. Wavenumbers are with the slab held still, so by the reduced mass the stretch of a bond to one of its atoms is too low, by up to about half where that atom is much the lighter.", "search": "The learned potential PET-MAD relaxed 112 starts, which were made by docking it at random sites. It then tried 96 changes to the lowest. Another learned potential relaxed 144 more starts. DFT relaxed 3 of the proposed structures.", "known_errors": ["Against 9 binding energies of H, O and small molecules on Ru, Rh and Ir, derived from measurements, the mean absolute error was 0.33 eV (29% of the mean size) in rev-vdW-DF2, 0.49 (43%) in r²SCAN+rVV10, 0.33 (29%) in optB88-vdW and 0.29 (25%) in RPBE. In rev-vdW-DF2, all of them were too strong. RPBE's error is mostly that of NH₃ and two alkanes, which it binds too weakly or not at all. In rev-vdW-DF2, 7 differences between them of over 0.2 eV (0.61 on average) were 25% off, and 100% had the right sign. So rev-vdW-DF2 missed our pass mark (0.2 eV and 25%, with differences under 50% off and 85% right in sign). Trends between faces are barely tested. No measured case had a halogen, a precursor or a large ligand, or was on Mo or a compound.", "A random 75 early fragments were searched again, about three times as hard and from another seed. In rev-vdW-DF2 that found a state over 0.1 eV lower (3% of a mean formation energy) in 6 of them, by at most 0.8 eV. The larger ones among them had had about 50 to 65 starts on PET-MAD, where later ones have 112."], "first_starts_that_became_something_else_on_PET-MAD": {"cyclo[C(C)C(CCH2)CHCHCH]*": 4, "cyclo[C(CH2)CCCHCHCHC]*": 2, "cyclo[C(C)C(CH2)CCHCHCH]*": 2, "cyclo[C(CCH2)CCCHCHCH]*": 2, "others": 2}, "formation_energy_eV": {"reaction": "8 CH4(g) → CH2CCCHCHCHCC* + 13.5 H2(g)", "rev-vdW-DF2": 9.82, "r²SCAN+rVV10": 10.69, "optB88-vdW": 9.99, "RPBE": 12.38, "range": "2.56 eV, 24% of their mean size (0.87 eV without RPBE)", "signs": "agree"}, "in_rev-vdW-DF2": {"bonded": "C to 2 Al and 1 Ir (×4); C to 1 Ir (×2)", "bonds_to_the_slab_Å": {"C1–Ir(s)": [1.95], "C1–Al(s)": [2.21, 2.24], "C2–Ir(s)": [2.19], "C2–Al(s)": [2.29, 2.31], "C3–Ir(s)": [2.35], "C9–Ir(s)": [2.13], "C9–Al(s)": [2.25, 2.42], "C10–Ir(s)": [2.09], "C10–Al(s)": [2.27, 2.3], "C11–Ir(s)": [2.21]}, "own_bonds_Å": {"C1–C2": 1.33, "C2–C3": 1.43, "C3–C5": 1.45, "C5–C7": 1.36, "C7–C9": 1.46, "C9–C10": 1.38, "C10–C11": 1.43}, "bader_charge_e": -2.03, "bader_charges_e": {"C1": -0.6, "C2": -0.57, "C3": -0.03, "C5": 0.0, "C7": -0.02, "C9": -0.41, "C10": -0.58, "C11": -0.08}, "work_function_eV": {"clean": 5.22, "with_it": 4.37}, "d_band_centre_of_the_bonded_atoms_when_clean_eV": -1.69, "largest_move_of_a_slab_atom_Å": 0.25, "wavenumbers_cm-1": "130 155 192 232 254 293 316 317 346 374 405 412 490 524 534 622 710 736 756 818 877 896 898 919 996 1032 1109 1180 1305 1360 1387 1494 1536 1582 3011 3050 3061 3074 3093", "poses_and_their_eV_above_it_on_the_structures_mesh": [["C to 2 Al and 1 Ir (×4); C to 1 Ir (×2)", 0.0], ["C to 2 Al and 1 Ir (×3); C to 2 Al; C to 1 Ir (×4)", 0.16], ["C to 2 Al and 1 Ir (×4); C to 1 Ir (×2)", 0.2]], "structure_Å": "C1 0.00 0.00 1.17; C2 -1.08 0.74 1.38; C3 -2.13 1.27 2.20; H4 -1.95 2.25 2.63; C5 -3.06 0.41 2.91; H6 -3.56 0.87 3.76; C7 -3.39 -0.88 2.60; H8 -4.11 -1.41 3.22; C9 -2.91 -1.58 1.40; C10 -1.88 -2.50 1.35; C11 -0.83 -3.15 2.06; H12 -0.05 -2.53 2.51; H13 -1.06 -4.08 2.58; Al(s) 0.34 1.80 -0.07; Al(s) -1.53 -0.86 -0.22; Ir(s) 1.14 -0.83 -0.18; Ir(s) -2.42 1.63 -0.11; Al(s) -3.37 -3.45 -0.08; Ir(s) -4.13 -0.89 -0.21; Ir(s) -0.69 -3.34 -0.13"}, "run_times": ["a search for a fragment's poses with the learned potential PET-MAD (77 atoms): 543 s on 16 vCPUs (AMD EPYC).", "relaxations with a learned potential, and not DFT (77 atoms): 22 s on one shared H100.", "rev-vdW-DF2 relaxation of a slab, 4 runs (64 to 77 atoms): 18 to 59 s each on 16 vCPUs (AMD EPYC, Intel Xeon).", "rev-vdW-DF2 single point on a slab, with a search for lower electronic states, 3 runs (64 to 77 atoms): 18 to 195 s each on 16 vCPUs (AMD EPYC).", "r²SCAN+rVV10 single point on a slab, with a search for lower electronic states, 2 runs (64 to 77 atoms): 67 to 240 s each on 16 vCPUs (AMD EPYC, Intel Xeon).", "optB88-vdW single point on a slab, with a search for lower electronic states, 2 runs (64 to 77 atoms): 24 to 154 s each on 16 vCPUs (AMD EPYC, Intel Xeon).", "RPBE single point on a slab, with a search for lower electronic states, 2 runs (64 to 77 atoms): 18 to 32 s each on 16 vCPUs (AMD EPYC).", "rev-vdW-DF2 force constants of an adsorbate by finite differences in the DFT code, 3 runs (77 atoms): 250 to 320 s each on 16 vCPUs (AMD EPYC)."]}